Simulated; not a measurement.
{"property": "XPS core-level shifts at a defect", "host": "monoclinic ZrO₂", "formula": "ZrO2", "space_group": "P2_1/c", "defect": "a vacancy of O next to a vacancy of Zr", "symbol": "v_O–v_Zr(-2)", "charge": -2, "series": ["Core-level shifts of the host's atoms around native defects in monoclinic ZrO₂"], "method": "Every value is calculated by DFT, and not measured, in the plane-wave PAW program VASP 6.6.1. The cell has 144 sites, on a lattice from r²SCAN in our DFT code, with one mean-value k-point, a cutoff of 410 eV and the PAW files O and Zr_sv. The start is the lowest state of this charge in an earlier search of many sites, shapes and spins, in r²SCAN and HSE06. Its relaxation is in the meta-GGA r²SCAN, as a closed shell. That state's bonds, charges and core levels are used to choose at most three atoms, within 5.5 Å of the defect. On that structure, r²SCAN, the screened hybrid HSE06 and the GGA PBEsol give each one's binding energy as the difference of two total energies (ΔSCF), without and with a whole core hole. Its electron leaves the cell, the valence electrons relax, and the atoms and the other core electrons are held. The hole has no spin, and there is no spin–orbit coupling. Such an energy holds a constant of the PAW file, so only its shift is given, from a reference in the same supercell. Our own code aligns each cell with the perfect one by its far atoms' core levels, and takes out the potential of a charged defect's images, as Kumagai and Oba's point charges (Phys. Rev. B 89, 195205) in the crystal's calculated static permittivity. Bader charges are from critic2, with the smooth valence density summed in the whole density's basins, so they can differ from all-electron ones. The warm-ups start from neutral atoms' density, which in a charged cell draws a harmless warning from VASP's mixer (BRMIX).", "definitions": "A positive shift is to a higher binding energy. It's that between two peaks of one sample, with one Fermi level, in the limit of few defects. A defect that moves the Fermi level also moves all the peaks together, which isn't counted. A charged defect's own potential is counted, with no screening by free carriers or by a nearby defect of the other sign. The initial-state part is from the Kohn–Sham core level in the ground state, and the screening part is the rest, which is negative where the electrons screen the hole better than at the reference. The final state is the one that an SCF with a closed shell reached, and there are no satellites, widths or intensities. Few atoms lie beside a dilute defect, so a shift doesn't show that its peak could be seen. A small v is a vacancy.", "lab_check": "This method missed its lab check, whose mark was a mean miss of 25%. On 36 shifts of a host's atom with one or two known bonds changed, r²SCAN's mean miss was 0.63 eV, or 56% of the measured shifts' mean size (59% in HSE06 and 52% in PBEsol). Of the 34 that were measured at 0.3 eV or more, it gave 33 the right sign and 1 almost no shift, but it gave the smaller shift of Si–H in silicon the wrong sign. All are lines of O, C, Si, Ge or As, so no metal's line was checked, and none was measured at a lone defect in a bulk crystal. They are of the same bond at a surface, at an interface or in a film, where its strain, screening and charge differ. Our shift was too large in 13 of the 14 where our defect was charged (mostly O–H), and too small in 15 of the 22 where it was neutral. On 6 shifts between two forms of a guest, mostly in heavily doped or implanted samples, r²SCAN's mean miss was 2.55 eV (89%), with every sign right. Most of that miss is from two shifts in SiO₂ between forms of opposite charge, which it made about 2.5 times too large.", "known_error": "In our tests in r²SCAN, a cell about twice as large moved 35 shifts at 16 charged defects by a mean 0.02 eV (1.5% of their mean size) and at most 0.08, and 12 shifts at 6 neutral ones by a mean 0.04 eV (6%) and at most 0.15, at a deep defect in silicon. A cutoff of 600 eV with harder PAW files for the light elements moved 20 shifts by a mean 0.01 eV (0.7%). Like atoms' core levels in the perfect cells differ by up to 0.04 eV, and mostly by under 0.01, so a shift of under 0.1 eV means little. Searching 61 defects again, with three times the random moves, found a lower state at 7 of their 183 stable charges (4%).", "lines": [{"line": "O 1s", "atom": "O1", "which": "the O whose bonds the defect changes most, or one of several such, which is on or near a site of its own, 2.1 Å from the nearest part of the defect", "neighbours_in_r²SCAN": "2 Zr at 1.94 to 2.02 Å", "Bader_charge_in_r²SCAN_e": -1.21, "against": "the line of O on the same kind of site in the perfect crystal", "shift_eV": {"r²SCAN": -1.22, "HSE06": -1.28, "PBEsol": -1.18}, "shift_from_the_mean_line_of_all_its_sites_eV": {"r²SCAN": -1.44, "HSE06": -1.53, "PBEsol": -1.4}, "agreement_between_methods": "The three methods agree on the sign. They span 0.10 eV, or 8% of their mean size.", "parts_in_r²SCAN_eV": {"initial_state": -1.1, "screening": -0.12}, "alignment_and_images_included_in_r²SCAN_eV": -0.53, "reference_sites_in_r²SCAN": [{"share": 0.5, "neighbours": "4 Zr at 2.15 to 2.27 Å", "Bader_charge_e": -1.36, "shift_from_the_mean_eV": 0.22}, {"is_this_atom's": true, "share": 0.5, "neighbours": "3 Zr at 2.05 to 2.16 Å", "Bader_charge_e": -1.3, "shift_from_the_mean_eV": -0.22}]}, {"line": "Zr 3d", "atom": "Zr5", "which": "the Zr whose bonds the defect changes most, or one of several such, which is on or near a site of its own, 2.3 Å from the nearest part of the defect", "neighbours_in_r²SCAN": "6 O at 1.93 to 2.27 Å", "Bader_charge_in_r²SCAN_e": 2.6, "against": "the line of Zr in the perfect crystal", "shift_eV": {"r²SCAN": -0.45, "HSE06": -0.45, "PBEsol": -0.44}, "agreement_between_methods": "The three methods agree on the sign. They span 0.01 eV, or 2% of their mean size.", "parts_in_r²SCAN_eV": {"initial_state": -0.47, "screening": 0.02}, "alignment_and_images_included_in_r²SCAN_eV": -0.53, "reference_sites_in_r²SCAN": [{"neighbours": "7 O at 2.05 to 2.27 Å", "Bader_charge_e": 2.66}]}, {"line": "Zr 3d", "atom": "Zr17", "which": "of the Zr at and around the defect, the one with the largest initial-state shift, which is on or near a site of its own, 3.9 Å from the nearest part of the defect", "neighbours_in_r²SCAN": "7 O at 1.94 to 2.36 Å", "Bader_charge_in_r²SCAN_e": 2.61, "against": "the line of Zr in the perfect crystal", "shift_eV": {"r²SCAN": -0.7, "HSE06": -0.74, "PBEsol": -0.68}, "agreement_between_methods": "The three methods agree on the sign. They span 0.06 eV, or 8% of their mean size.", "parts_in_r²SCAN_eV": {"initial_state": -0.72, "screening": 0.02}, "alignment_and_images_included_in_r²SCAN_eV": -0.51, "reference_sites_in_r²SCAN": [{"neighbours": "7 O at 2.05 to 2.27 Å", "Bader_charge_e": 2.66}]}], "structure_in_r²SCAN": {"shape": "A 7-fold site of Zr is empty. A 3-fold site of O is empty. The two empty sites are 2.07 Å apart. The empty site of O is of kind 2 of 2, which has 3 Zr at 2.05 to 2.16 Å in the perfect crystal.", "largest_force_eV_per_Å": 0.03, "triplet_above_the_closed_shell_at_this_structure_and_k_point_eV": 4.19, "nearest_and_most_shifted_atoms": {"columns": "atom, x, y and z (Å from the defect's middle), Bader charge (e), and initial-state shift (eV; O 1s and Zr 3d) from its own site in the perfect crystal, or for one of the defect's own atoms from its reference", "rows": ["O1 0.359 -2.118 -0.892 -1.21 -1.10", "O2 2.832 0.985 0.923 -1.40 +0.15", "O3 -0.086 -1.190 1.873 -1.22 -0.73", "Zr4 2.139 2.221 -0.670 +2.62 -0.07", "Zr5 1.565 -0.241 2.169 +2.60 -0.47", "O6 -1.612 1.034 -1.677 -1.28 -0.98", "O7 -2.081 1.138 1.133 -1.28 -0.86", "O8 -2.639 -1.785 1.006 -1.30 -1.06", "O9 -2.158 -1.721 -1.918 -1.30 -1.04", "O10 1.259 1.312 -2.357 -1.32 -0.06", "O11 0.301 3.053 -0.759 -1.32 -0.08", "O12 0.454 1.423 2.698 -1.32 -0.31", "O13 2.690 -1.675 0.867 -1.37 -0.24", "O14 3.664 0.960 -1.587 -1.37 -0.21", "Zr15 -0.424 -2.645 -2.674 +2.64 -0.69", "Zr16 -3.032 -3.056 -0.543 +2.66 -0.55", "Zr17 1.973 -3.144 -0.589 +2.61 -0.72"]}, "primitive_cell_Å": ["5.1534 0.0000 -0.0098", "0.0000 5.2249 0.0000", "-0.8617 0.0000 5.2606"], "supercell_matrix": [[-1, -2, -1], [1, -2, 1], [-2, 1, 1]], "nearest_image_Å": 12.5}, "run_times": ["r²SCAN relaxation in VASP, with core levels and a triplet's single point (142 atoms): 1,559 s on 16 vCPUs (AMD EPYC).", "r²SCAN relaxation of the perfect cell in VASP, with core levels and Bader charges (144 atoms): 405 s on 16 vCPUs (AMD EPYC).", "r²SCAN single point in VASP, and its Bader charges in critic2, 2 runs (142 to 144 atoms): 312 to 318 s each on 16 vCPUs (AMD EPYC).", "r²SCAN single points without a core hole and with each, in VASP, from a semilocal warm-up, 3 runs (142 to 144 atoms): 577 to 911 s each on 16 vCPUs (AMD EPYC, Intel Xeon).", "HSE06 single point without a core hole, in VASP, from a semilocal warm-up, 2 runs (142 to 144 atoms): 877 to 1,351 s each on 16 vCPUs (AMD EPYC).", "HSE06 single point with a core hole, in VASP, from a semilocal warm-up, 6 runs (142 to 144 atoms): 904 to 1,271 s each on 16 vCPUs (AMD EPYC, Intel Xeon).", "PBEsol single points without a core hole and with each, in VASP, from a semilocal warm-up, 3 runs (142 to 144 atoms): 239 to 869 s each on 16 vCPUs (AMD EPYC).", "PBEsol single point without a core hole, in VASP, from a semilocal warm-up (144 atoms): 140 s on 16 vCPUs (AMD EPYC)."]}